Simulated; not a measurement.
{"series": "A molecule breaks one of a surface atom's bonds (the etchant: ClF₃; the proton's relay: none; the surface: α-quartz SiO₂(0001) with 9.7 geminal silanols per nm²; the site: 1; the atom's end groups at first: F₂; the kind of bond: one to the solid; the earlier steps' gas: HF)", "what_changes": "the number of earlier steps on that atom", "about": "These values are gathered from the members' own records, and the series may have further members that aren't given here. A pair of members is compared in the methods that have both. The methods disagree on it if two put it in opposite orders, each by more than any stated margin, and it's otherwise too close to tell if one is within that margin. Signs are counted likewise. A percentage is null where the mean size is within the margin. Agreement between methods doesn't show that they're right.", "quantities": [{"quantity": "the barrier from the lowest earlier minimum on the surface to the saddle, in eV", "methods_and_checks": ["Plane-wave PAW DFT on slabs in VASP 6.6.1, with no zero-point terms. A learned potential proposed the structures, r²SCAN+rVV10 converged them, and any other method is a single point on those. Where 17 saddles from the same search were set against experiments, mostly for small molecules on silicon and metals, r²SCAN+rVV10's energy from the gas was off by 0.38 eV on average (70% of their mean size), and too low in 16. Against seven measured activation energies of eliminations from silanes, halodisilanes and germanes in the gas, r²SCAN+rVV10 with zero-point terms was off by 0.18 eV on average (8%), and missed our mark on the changes between like reactions (0.28 eV off, or about 100% of their mean size). On those molecules ωB97M-V (7%) and CCSD(T) (5%) met our marks. The highest step of one atom's removal didn't predict the measured activation energies of eight whole etches of Si and SiO₂, and missed our mark. Three of those, all by halogens or their atoms, had a stage for which no path to a stable product was found, and the other five were off by 0.8 eV on average (about 80%). These checks, and any counts of repeated searches, are from calculations in our DFT code, another code. The quickest 26 of 28 steps that were searched afresh in both codes had the same sort of outcome, though in one a search found only a part of the path. Their r²SCAN+rVV10 barriers and other energies differed by a mean 0.018 eV (under 2%), and by at most 0.05 eV but for two reaction energies (0.13 and 0.28 eV), whose searches probably found different products. The other 2 weren't compared. RPBE has no dispersion term, so can put a state that dispersion binds, as it does a large adsorbed molecule, far too high. The methods' agreement is therefore also counted without it. A value “on a cluster” is a hybrid's on the slab, corrected to the named method on a cluster that is cut from it, and so isn't independent of that hybrid's."], "members": [{"member": "0, (*O)₂SiF₂, bond to *O (a back bond)", "note": "Its own record lists a doubt.", "r²SCAN+rVV10": 1.42, "CCSD(T) on a cluster": 1.57, "HSE06-D3(BJ)": 1.63, "rev-vdW-DF2": 1.43, "RPBE": 2.18, "ωB97M-V on a cluster": 1.59}, {"member": "1, (*O)SiF₃, bond to *O (a back bond)", "note": "Its own record lists a doubt.", "r²SCAN+rVV10": 1.14, "HSE06-D3(BJ)": 1.44, "rev-vdW-DF2": 1.24, "RPBE": 2.13, "ωB97M-V on a cluster": 1.41}], "agreement": {"margin": 0.03, "all methods but CCSD(T) on a cluster and RPBE and ωB97M-V on a cluster": {"on_each_member's_sign": {"agree": 2, "disagree": 0}, "on_each_pair's_order": {"agree": 1, "disagree": 0}}, "all methods": {"on_each_member's_sign": {"agree": 2, "disagree": 0}, "on_each_pair's_order": {"agree": 1, "disagree": 0}}, "HSE06-D3(BJ) against r²SCAN+rVV10": {"on_each_member's_sign": {"agree": 2, "disagree": 0}, "on_each_pair's_order": {"agree": 1, "disagree": 0}, "mean_difference": 0.255, "mean_absolute_difference_as_percent_of_the_mean_size": 19.9, "mean_absolute_difference_in_changes_between_members_as_percent_of_their_mean_size": 32.1}, "rev-vdW-DF2 against r²SCAN+rVV10": {"on_each_member's_sign": {"agree": 2, "disagree": 0}, "on_each_pair's_order": {"agree": 1, "disagree": 0}, "mean_difference": 0.055, "mean_absolute_difference_as_percent_of_the_mean_size": 4.3, "mean_absolute_difference_in_changes_between_members_as_percent_of_their_mean_size": 32.1}, "RPBE against r²SCAN+rVV10": {"on_each_member's_sign": {"agree": 2, "disagree": 0}, "on_each_pair's_order": {"agree": 1, "disagree": 0}, "mean_difference": 0.875, "mean_absolute_difference_as_percent_of_the_mean_size": 68.4, "mean_absolute_difference_in_changes_between_members_as_percent_of_their_mean_size": 82.1}, "ωB97M-V on a cluster against r²SCAN+rVV10": {"on_each_member's_sign": {"agree": 2, "disagree": 0}, "on_each_pair's_order": {"agree": 1, "disagree": 0}, "mean_difference": 0.22, "mean_absolute_difference_as_percent_of_the_mean_size": 17.2, "mean_absolute_difference_in_changes_between_members_as_percent_of_their_mean_size": 35.7}}}, {"quantity": "the largest rise on the whole way from the reactants to the products, any desorption included, in eV", "methods_and_checks": ["Plane-wave PAW DFT on slabs in VASP 6.6.1, with no zero-point terms. A learned potential proposed the structures, r²SCAN+rVV10 converged them, and any other method is a single point on those. Where 17 saddles from the same search were set against experiments, mostly for small molecules on silicon and metals, r²SCAN+rVV10's energy from the gas was off by 0.38 eV on average (70% of their mean size), and too low in 16. Against seven measured activation energies of eliminations from silanes, halodisilanes and germanes in the gas, r²SCAN+rVV10 with zero-point terms was off by 0.18 eV on average (8%), and missed our mark on the changes between like reactions (0.28 eV off, or about 100% of their mean size). On those molecules ωB97M-V (7%) and CCSD(T) (5%) met our marks. The highest step of one atom's removal didn't predict the measured activation energies of eight whole etches of Si and SiO₂, and missed our mark. Three of those, all by halogens or their atoms, had a stage for which no path to a stable product was found, and the other five were off by 0.8 eV on average (about 80%). These checks, and any counts of repeated searches, are from calculations in our DFT code, another code. The quickest 26 of 28 steps that were searched afresh in both codes had the same sort of outcome, though in one a search found only a part of the path. Their r²SCAN+rVV10 barriers and other energies differed by a mean 0.018 eV (under 2%), and by at most 0.05 eV but for two reaction energies (0.13 and 0.28 eV), whose searches probably found different products. The other 2 weren't compared. RPBE has no dispersion term, so can put a state that dispersion binds, as it does a large adsorbed molecule, far too high. The methods' agreement is therefore also counted without it. A value “on a cluster” is a hybrid's on the slab, corrected to the named method on a cluster that is cut from it, and so isn't independent of that hybrid's."], "members": [{"member": "0, (*O)₂SiF₂, bond to *O (a back bond)", "note": "Its own record lists a doubt.", "r²SCAN+rVV10": 1.42, "CCSD(T) on a cluster": 1.57, "HSE06-D3(BJ)": 1.63, "rev-vdW-DF2": 1.43, "RPBE": 2.18, "ωB97M-V on a cluster": 1.59}, {"member": "1, (*O)SiF₃, bond to *O (a back bond)", "note": "Its own record lists a doubt.", "r²SCAN+rVV10": 1.14, "HSE06-D3(BJ)": 1.44, "rev-vdW-DF2": 1.24, "RPBE": 2.13, "ωB97M-V on a cluster": 1.41}], "agreement": {"margin": 0.03, "all methods but CCSD(T) on a cluster and RPBE and ωB97M-V on a cluster": {"on_each_member's_sign": {"agree": 2, "disagree": 0}, "on_each_pair's_order": {"agree": 1, "disagree": 0}}, "all methods": {"on_each_member's_sign": {"agree": 2, "disagree": 0}, "on_each_pair's_order": {"agree": 1, "disagree": 0}}, "HSE06-D3(BJ) against r²SCAN+rVV10": {"on_each_member's_sign": {"agree": 2, "disagree": 0}, "on_each_pair's_order": {"agree": 1, "disagree": 0}, "mean_difference": 0.255, "mean_absolute_difference_as_percent_of_the_mean_size": 19.9, "mean_absolute_difference_in_changes_between_members_as_percent_of_their_mean_size": 32.1}, "rev-vdW-DF2 against r²SCAN+rVV10": {"on_each_member's_sign": {"agree": 2, "disagree": 0}, "on_each_pair's_order": {"agree": 1, "disagree": 0}, "mean_difference": 0.055, "mean_absolute_difference_as_percent_of_the_mean_size": 4.3, "mean_absolute_difference_in_changes_between_members_as_percent_of_their_mean_size": 32.1}, "RPBE against r²SCAN+rVV10": {"on_each_member's_sign": {"agree": 2, "disagree": 0}, "on_each_pair's_order": {"agree": 1, "disagree": 0}, "mean_difference": 0.875, "mean_absolute_difference_as_percent_of_the_mean_size": 68.4, "mean_absolute_difference_in_changes_between_members_as_percent_of_their_mean_size": 82.1}, "ωB97M-V on a cluster against r²SCAN+rVV10": {"on_each_member's_sign": {"agree": 2, "disagree": 0}, "on_each_pair's_order": {"agree": 1, "disagree": 0}, "mean_difference": 0.22, "mean_absolute_difference_as_percent_of_the_mean_size": 17.2, "mean_absolute_difference_in_changes_between_members_as_percent_of_their_mean_size": 35.7}}}, {"quantity": "the saddle's energy from the gas, in eV", "methods_and_checks": ["Plane-wave PAW DFT on slabs in VASP 6.6.1, with no zero-point terms. A learned potential proposed the structures, r²SCAN+rVV10 converged them, and any other method is a single point on those. Where 17 saddles from the same search were set against experiments, mostly for small molecules on silicon and metals, r²SCAN+rVV10's energy from the gas was off by 0.38 eV on average (70% of their mean size), and too low in 16. Against seven measured activation energies of eliminations from silanes, halodisilanes and germanes in the gas, r²SCAN+rVV10 with zero-point terms was off by 0.18 eV on average (8%), and missed our mark on the changes between like reactions (0.28 eV off, or about 100% of their mean size). On those molecules ωB97M-V (7%) and CCSD(T) (5%) met our marks. The highest step of one atom's removal didn't predict the measured activation energies of eight whole etches of Si and SiO₂, and missed our mark. Three of those, all by halogens or their atoms, had a stage for which no path to a stable product was found, and the other five were off by 0.8 eV on average (about 80%). These checks, and any counts of repeated searches, are from calculations in our DFT code, another code. The quickest 26 of 28 steps that were searched afresh in both codes had the same sort of outcome, though in one a search found only a part of the path. Their r²SCAN+rVV10 barriers and other energies differed by a mean 0.018 eV (under 2%), and by at most 0.05 eV but for two reaction energies (0.13 and 0.28 eV), whose searches probably found different products. The other 2 weren't compared. RPBE has no dispersion term, so can put a state that dispersion binds, as it does a large adsorbed molecule, far too high. The methods' agreement is therefore also counted without it. A value “on a cluster” is a hybrid's on the slab, corrected to the named method on a cluster that is cut from it, and so isn't independent of that hybrid's."], "members": [{"member": "0, (*O)₂SiF₂, bond to *O (a back bond)", "note": "Its own record lists a doubt.", "r²SCAN+rVV10": 0.78, "CCSD(T) on a cluster": 1.09, "HSE06-D3(BJ)": 1.16, "rev-vdW-DF2": 0.83, "RPBE": 2.07, "ωB97M-V on a cluster": 1.13}, {"member": "1, (*O)SiF₃, bond to *O (a back bond)", "note": "Its own record lists a doubt.", "r²SCAN+rVV10": 0.63, "HSE06-D3(BJ)": 1.12, "rev-vdW-DF2": 0.76, "RPBE": 2.04, "ωB97M-V on a cluster": 1.1}], "agreement": {"margin": 0.03, "all methods but CCSD(T) on a cluster and RPBE and ωB97M-V on a cluster": {"on_each_member's_sign": {"agree": 2, "disagree": 0}, "on_each_pair's_order": {"agree": 1, "disagree": 0}}, "all methods": {"on_each_member's_sign": {"agree": 2, "disagree": 0}, "on_each_pair's_order": {"agree": 0, "disagree": 0, "too_close_to_tell": 1}}, "HSE06-D3(BJ) against r²SCAN+rVV10": {"on_each_member's_sign": {"agree": 2, "disagree": 0}, "on_each_pair's_order": {"agree": 1, "disagree": 0}, "mean_difference": 0.435, "mean_absolute_difference_as_percent_of_the_mean_size": 61.7, "mean_absolute_difference_in_changes_between_members_as_percent_of_their_mean_size": 73.3}, "rev-vdW-DF2 against r²SCAN+rVV10": {"on_each_member's_sign": {"agree": 2, "disagree": 0}, "on_each_pair's_order": {"agree": 1, "disagree": 0}, "mean_difference": 0.09, "mean_absolute_difference_as_percent_of_the_mean_size": 12.8, "mean_absolute_difference_in_changes_between_members_as_percent_of_their_mean_size": 53.3}, "RPBE against r²SCAN+rVV10": {"on_each_member's_sign": {"agree": 2, "disagree": 0}, "on_each_pair's_order": {"agree": 0, "disagree": 0, "too_close_to_tell": 1}, "mean_difference": 1.35, "mean_absolute_difference_as_percent_of_the_mean_size": 191.5, "mean_absolute_difference_in_changes_between_members_as_percent_of_their_mean_size": 80.0}, "ωB97M-V on a cluster against r²SCAN+rVV10": {"on_each_member's_sign": {"agree": 2, "disagree": 0}, "on_each_pair's_order": {"agree": 0, "disagree": 0, "too_close_to_tell": 1}, "mean_difference": 0.41, "mean_absolute_difference_as_percent_of_the_mean_size": 58.2, "mean_absolute_difference_in_changes_between_members_as_percent_of_their_mean_size": 80.0}}}, {"quantity": "the adsorption energy, in eV", "methods_and_checks": ["Plane-wave PAW DFT on slabs in VASP 6.6.1, with no zero-point terms. A learned potential proposed the structures, r²SCAN+rVV10 converged them, and any other method is a single point on those. Where 17 saddles from the same search were set against experiments, mostly for small molecules on silicon and metals, r²SCAN+rVV10's energy from the gas was off by 0.38 eV on average (70% of their mean size), and too low in 16. Against seven measured activation energies of eliminations from silanes, halodisilanes and germanes in the gas, r²SCAN+rVV10 with zero-point terms was off by 0.18 eV on average (8%), and missed our mark on the changes between like reactions (0.28 eV off, or about 100% of their mean size). On those molecules ωB97M-V (7%) and CCSD(T) (5%) met our marks. The highest step of one atom's removal didn't predict the measured activation energies of eight whole etches of Si and SiO₂, and missed our mark. Three of those, all by halogens or their atoms, had a stage for which no path to a stable product was found, and the other five were off by 0.8 eV on average (about 80%). These checks, and any counts of repeated searches, are from calculations in our DFT code, another code. The quickest 26 of 28 steps that were searched afresh in both codes had the same sort of outcome, though in one a search found only a part of the path. Their r²SCAN+rVV10 barriers and other energies differed by a mean 0.018 eV (under 2%), and by at most 0.05 eV but for two reaction energies (0.13 and 0.28 eV), whose searches probably found different products. The other 2 weren't compared. RPBE has no dispersion term, so can put a state that dispersion binds, as it does a large adsorbed molecule, far too high. The methods' agreement is therefore also counted without it. A value “on a cluster” is a hybrid's on the slab, corrected to the named method on a cluster that is cut from it, and so isn't independent of that hybrid's."], "members": [{"member": "0, (*O)₂SiF₂, bond to *O (a back bond)", "note": "Its own record lists a doubt.", "r²SCAN+rVV10": -0.64, "CCSD(T) on a cluster": -0.49, "HSE06-D3(BJ)": -0.47, "rev-vdW-DF2": -0.61, "RPBE": -0.12, "ωB97M-V on a cluster": -0.46}, {"member": "1, (*O)SiF₃, bond to *O (a back bond)", "note": "Its own record lists a doubt.", "r²SCAN+rVV10": -0.51, "HSE06-D3(BJ)": -0.33, "rev-vdW-DF2": -0.48, "RPBE": -0.08, "ωB97M-V on a cluster": -0.31}], "agreement": {"margin": 0.03, "all methods but CCSD(T) on a cluster and RPBE and ωB97M-V on a cluster": {"on_each_member's_sign": {"agree": 2, "disagree": 0}, "on_each_pair's_order": {"agree": 1, "disagree": 0}}, "all methods": {"on_each_member's_sign": {"agree": 2, "disagree": 0}, "on_each_pair's_order": {"agree": 1, "disagree": 0}}, "HSE06-D3(BJ) against r²SCAN+rVV10": {"on_each_member's_sign": {"agree": 2, "disagree": 0}, "on_each_pair's_order": {"agree": 1, "disagree": 0}, "mean_difference": 0.175, "mean_absolute_difference_as_percent_of_the_mean_size": 30.4, "mean_absolute_difference_in_changes_between_members_as_percent_of_their_mean_size": 7.7}, "rev-vdW-DF2 against r²SCAN+rVV10": {"on_each_member's_sign": {"agree": 2, "disagree": 0}, "on_each_pair's_order": {"agree": 1, "disagree": 0}, "mean_difference": 0.03, "mean_absolute_difference_as_percent_of_the_mean_size": 5.2, "mean_absolute_difference_in_changes_between_members_as_percent_of_their_mean_size": 0.0}, "RPBE against r²SCAN+rVV10": {"on_each_member's_sign": {"agree": 2, "disagree": 0}, "on_each_pair's_order": {"agree": 1, "disagree": 0}, "mean_difference": 0.475, "mean_absolute_difference_as_percent_of_the_mean_size": 82.6, "mean_absolute_difference_in_changes_between_members_as_percent_of_their_mean_size": 69.2}, "ωB97M-V on a cluster against r²SCAN+rVV10": {"on_each_member's_sign": {"agree": 2, "disagree": 0}, "on_each_pair's_order": {"agree": 1, "disagree": 0}, "mean_difference": 0.19, "mean_absolute_difference_as_percent_of_the_mean_size": 33.0, "mean_absolute_difference_in_changes_between_members_as_percent_of_their_mean_size": 15.4}}}, {"quantity": "the reaction energy, in eV", "methods_and_checks": ["Plane-wave PAW DFT on slabs in VASP 6.6.1, with no zero-point terms. A learned potential proposed the structures, r²SCAN+rVV10 converged them, and any other method is a single point on those. Where 17 saddles from the same search were set against experiments, mostly for small molecules on silicon and metals, r²SCAN+rVV10's energy from the gas was off by 0.38 eV on average (70% of their mean size), and too low in 16. Against seven measured activation energies of eliminations from silanes, halodisilanes and germanes in the gas, r²SCAN+rVV10 with zero-point terms was off by 0.18 eV on average (8%), and missed our mark on the changes between like reactions (0.28 eV off, or about 100% of their mean size). On those molecules ωB97M-V (7%) and CCSD(T) (5%) met our marks. The highest step of one atom's removal didn't predict the measured activation energies of eight whole etches of Si and SiO₂, and missed our mark. Three of those, all by halogens or their atoms, had a stage for which no path to a stable product was found, and the other five were off by 0.8 eV on average (about 80%). These checks, and any counts of repeated searches, are from calculations in our DFT code, another code. The quickest 26 of 28 steps that were searched afresh in both codes had the same sort of outcome, though in one a search found only a part of the path. Their r²SCAN+rVV10 barriers and other energies differed by a mean 0.018 eV (under 2%), and by at most 0.05 eV but for two reaction energies (0.13 and 0.28 eV), whose searches probably found different products. The other 2 weren't compared. RPBE has no dispersion term, so can put a state that dispersion binds, as it does a large adsorbed molecule, far too high. The methods' agreement is therefore also counted without it. A value “on a cluster” is a hybrid's on the slab, corrected to the named method on a cluster that is cut from it, and so isn't independent of that hybrid's."], "members": [{"member": "0, (*O)₂SiF₂, bond to *O (a back bond)", "note": "Its own record lists a doubt.", "r²SCAN+rVV10": 0.27, "CCSD(T) on a cluster": 0.59, "HSE06-D3(BJ)": 0.71, "rev-vdW-DF2": 0.46, "RPBE": 1.61, "ωB97M-V on a cluster": 0.7}, {"member": "1, (*O)SiF₃, bond to *O (a back bond)", "note": "Its own record lists a doubt. It's to the lowest product found. The path's own is +0.26 eV in r²SCAN+rVV10.", "r²SCAN+rVV10": -0.39, "HSE06-D3(BJ)": -0.28, "rev-vdW-DF2": -0.38, "RPBE": -0.38}], "agreement": {"margin": 0.03, "all methods but CCSD(T) on a cluster and RPBE and ωB97M-V on a cluster": {"on_each_member's_sign": {"agree": 2, "disagree": 0}, "on_each_pair's_order": {"agree": 1, "disagree": 0}}, "all methods": {"on_each_member's_sign": {"agree": 2, "disagree": 0}, "on_each_pair's_order": {"agree": 1, "disagree": 0}}, "HSE06-D3(BJ) against r²SCAN+rVV10": {"on_each_member's_sign": {"agree": 2, "disagree": 0}, "on_each_pair's_order": {"agree": 1, "disagree": 0}, "mean_difference": 0.275, "mean_absolute_difference_as_percent_of_the_mean_size": 83.3, "mean_absolute_difference_in_changes_between_members_as_percent_of_their_mean_size": 50.0}, "rev-vdW-DF2 against r²SCAN+rVV10": {"on_each_member's_sign": {"agree": 2, "disagree": 0}, "on_each_pair's_order": {"agree": 1, "disagree": 0}, "mean_difference": 0.1, "mean_absolute_difference_as_percent_of_the_mean_size": 30.3, "mean_absolute_difference_in_changes_between_members_as_percent_of_their_mean_size": 27.3}, "RPBE against r²SCAN+rVV10": {"on_each_member's_sign": {"agree": 2, "disagree": 0}, "on_each_pair's_order": {"agree": 1, "disagree": 0}, "mean_difference": 0.675, "mean_absolute_difference_as_percent_of_the_mean_size": 204.5, "mean_absolute_difference_in_changes_between_members_as_percent_of_their_mean_size": 201.5}}}]}